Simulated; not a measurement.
{"formula": "NdMo2SbO9", "space_group": "C2/c", "property": "Mössbauer parameters", "of": {"nucleus": "121Sb"}, "method": {"name": "r²SCAN", "program": "our DFT code", "known_error": "In our tests its isomer shifts missed 16 measured ones by 0.5 mm/s on average, and its quadrupole couplings missed 83 measured ones of various elements, three of them Sb's, by 10% in the median."}, "notes": ["The parameters are for atoms at rest. Velocities are for the γ ray of 37.13 keV. The coupling is eQVzz, for the ground level's tabulated quadrupole moment Q of −543 mb (Stone, IAEA, INDC(NDS)-0833, 2021).", "The isomer shift is against InSb, from the density at the nucleus by a straight line that is fitted to the measured shifts of 16 sites. In our tests that line put InSb itself at +0.47 mm/s, and not at zero. How well it ranks similar crystals hasn't been tested. Any hyperfine field from the 4f moments of Nd is left out.", "Spin–orbit coupling is left out, which can move the gradients at and beside Sb. In our tests it moved some heavy elements' by next to nothing, and Bi's in Bi₂Se₃ by over half.", "The remaining notes are on the crystal's structure and ground state.", "Nd is calculated as trivalent, with its 4f electrons held in the core, so their moment and levels are left out. Its PAW file is pslibrary's, regenerated with an added f projector that was set by agreement with VASP.", "The gap in r²SCAN is usually too narrow, but the 4f levels that are left out, above all Pr's and Tb's, can really lie inside a wide gap, and make the real one narrower still.", "The ground state's values with spin–orbit coupling are our DFT code's without it, plus the changes that VASP finds in r²SCAN, since our DFT code can't add it with our PAW files that hold 4f electrons in the core."], "structure": {"cell": {"a": 13.111, "b": 14.446, "c": 10.925, "beta": 123.66}, "sites": [["Nd", "4e", 0, 0.1242, 0.25], ["Nd", "4e", 0, 0.674, 0.25], ["Mo", "8f", 0.1547, 0.1055, 0.0279], ["Mo", "8f", 0.2476, 0.1872, 0.6975], ["Sb", "8f", 0.1344, 0.4856, 0.537], ["O", "8f", 0.0182, 0.4433, 0.5994], ["O", "8f", 0.079, 0.0172, 0.9008], ["O", "8f", 0.0861, 0.2114, 0.9417], ["O", "8f", 0.1229, 0.2618, 0.28], ["O", "8f", 0.1413, 0.0863, 0.178], ["O", "8f", 0.1419, 0.1615, 0.5125], ["O", "8f", 0.1807, 0.2658, 0.7557], ["O", "8f", 0.1899, 0.4084, 0.9267], ["O", "8f", 0.206, 0.4199, 0.1966]], "relaxed_in": "r²SCAN", "starting_structure": "a calculated one from the Materials Project"}, "values": {"sites": {"Sb": {"isomer_shift_mm_per_s": -3.77, "quadrupole_coupling_mm_per_s": 17.58, "Vzz_1e21_V_per_m2": -40.1, "asymmetry": 0.04, "Vzz_axis": "at 38° to its shortest bond (to O)"}}}, "ground_state": {"method": "r²SCAN", "program": "our DFT code", "energy_above_hull_meV_per_atom": 0, "magnetic_order_without_4f_moments": "none"}, "notes_on_the_results": {"notes": ["By Löwdin's projections, Sb's valence shell holds 1.68 s and 1.83 p electrons, of which the p orbital along the axis of Vzz holds 0.84 electrons, and the two across it 0.49 each on average. These counts move charge from anions to cations, so they compare only between sites with like neighbours, and to about 0.03 electron. In our tests such counts followed large changes of a gradient, but not always those of about 10%. In a few test crystals an s electron was worth about −19 mm/s of shift, and a p electron +1."]}, "run_times": {"this_property": ["Our DFT code, r²SCAN single point with electric field gradients (52 atoms, 48 k-points): 30 s on 16 vCPUs (AMD EPYC).", "Our DFT code, r²SCAN single point (52 atoms, 48 k-points): 47 s on 16 vCPUs (AMD EPYC).", "Together these used 21 vCPU-minutes."]}}